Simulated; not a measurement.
{"formula": "MoTeS", "space_group": "P6_3mc", "property": "effective masses", "method": {"name": "r²SCAN+rVV10 without spin–orbit coupling or phonons, as the bare bands' conductivity masses, averaged over each edge's carriers at 300 K", "program": "The DFT code and BoltzTraP2 26.3.1", "known_error": "In our tests against HSE06 with spin–orbit coupling, r²SCAN's mean masses were 8% off for the electrons of 12 semiconductors and 13% off for the holes of nine, which were mostly too light."}, "notes": ["A carrier's mass is the harmonic mean over directions.", "The distance to the next band is the least at one k-point, among the states within 0.1 eV of the edge.", "Coordinates of k are in the reciprocal axes of the conventional cell.", "The remaining notes are on the crystal's structure and ground state.", "Without spin–orbit coupling, a narrow gap in r²SCAN+rVV10 of a compound of Sb, Te, Hg or Tl can be too wide as well as too narrow."], "values": {"electron_mass_mₑ": 0.62, "electron_masses_by_direction_mₑ": {"in the ab plane": 0.63, "along c": 0.61}, "electron_density_of_states_mass_mₑ": 2.0, "effective_density_of_conduction_states_at_300_K_per_cm3": 7.3e+19, "conduction_bottom_at": "near k = (0.19, 0.19, 0)", "distance_to_the_next_conduction_band_eV": 0.39, "hole_mass_mₑ": 0.98, "hole_masses_by_direction_mₑ": {"in the ab plane": 0.79, "along c": 1.8}, "hole_density_of_states_mass_mₑ": 1.0, "effective_density_of_valence_states_at_300_K_per_cm3": 2.6e+19, "valence_top_at": "Γ", "distance_to_the_next_valence_band_eV": 0.06}, "structure": {"cell": {"a": 3.352, "c": 13.166}, "sites": [["Mo", "2b", "1/3", "2/3", 0], ["Te", "2b", "1/3", "2/3", 0.3559], ["S", "2b", "1/3", "2/3", 0.6113]], "relaxed_in": "r²SCAN+rVV10", "starting_structure": "a calculated one from the Open Quantum Materials Database"}, "ground_state": {"method": "r²SCAN+rVV10", "program": "dft", "energy_above_hull_meV_per_atom": 55, "magnetic_order": "none"}, "run_times": {"this_property": ["r²SCAN+rVV10 single point with band energies, 4 runs (6 atoms, 243 k-points): from 6 s (bands at 10 k-points) to 11 s (bands at 171 k-points) on 4 vCPUs (AMD EPYC), summing to 34 s.", "r²SCAN+rVV10 single point with band energies, 3 runs (6 atoms, 243 k-points): from 8 s (bands at 193 k-points) to 11 s (bands at 320 k-points) on 16 vCPUs (AMD EPYC), summing to 27 s.", "BoltzTraP2, band interpolation and Boltzmann transport (6 atoms, 4 bands, 391 irreducible k-points): 66 s on 4 vCPUs (AMD EPYC).", "Together these used 14 vCPU-minutes."]}}